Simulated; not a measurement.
{"formula": "ZrTiAuIn", "space_group": "P4mm", "property": "magnetic ground state among collinear orders", "method": {"name": "r²SCAN", "program": "dft", "known_error": "On metals with no moment on V to Ni or in an f shell in our tests, it told rightly whether a magnet has a net moment or is an antiferromagnet in 4 of 7, gave moments to 7 of 18 that have no magnetic order, and made weak magnets' moments several times too large. Its competing phases and elements may have used any of our builds. Put on one zero, their energies agreed within 0.13 meV per atom in nine of ten, but about one magnetic run in fifty ended in another state."}, "notes": ["The moments are spins alone, and a site's is that within a sphere whose radius is about 0.4 of its atom's shortest bond.", "The values with spin–orbit coupling rest on a further run, with no atom moved and the spins started along c. All the others leave it out.", "The polarisation is averaged over about 0.1 eV.", "r²SCAN can give a metal moments that are too large, or that the real one lacks, and can choose the wrong order."], "caution": "Some of these results are doubtful; see the notes after them.", "structure": {"cell": {"a": 3.051, "c": 8.322}, "sites": [["Zr", "1a", 0, 0, 0], ["Ti", "1a", 0, 0, 0.4694], ["Au", "1b", 0.5, 0.5, 0.2496], ["In", "1b", 0.5, 0.5, 0.7245]], "relaxed_in": "r²SCAN", "starting_structure": "a calculated one from the Alexandria database"}, "values": {"magnetic_order": "ferromagnetic", "kind_of_order_is_decided_in_this_method": false, "net_moment_μB_per_formula_unit": 0.82, "magnetisation_T": 0.12, "site_moments_μB": {"Zr": -0.07, "Ti": 0.77}, "spin_polarisation_at_fermi_level_percent": 33, "with_spin_orbit": {"sizes_of_spin_moments_μB": {"Ti": 0.75}, "net_spin_moment_μB_per_formula_unit": 0.82}, "without_it_on_the_same_k_points": {"sizes_of_spin_moments_μB": {"Ti": 0.76}, "net_spin_moment_μB_per_formula_unit": 0.82}, "list_of_orders": [{"order": "parallel spins", "energy_meV_per_magnetic_atom": 0}, {"order": "spins opposed in none of the Ti–Ti pairs at 3.05 Å, none at 4.31 Å and all at 8.32 Å", "energy_meV_per_magnetic_atom": 3.5}, {"order": "spins opposed in 1/4 of the Ti–Ti pairs at 3.05 Å, half at 4.31 Å and none at 8.32 Å", "energy_meV_per_magnetic_atom": 10.7}, {"order": "spins opposed in half of the Ti–Ti pairs at 3.05 Å, all at 4.31 Å and all at 8.32 Å", "energy_meV_per_magnetic_atom": 33}, {"order": "spins opposed in all of the Ti–Ti pairs at 3.05 Å, none at 4.31 Å and all at 8.32 Å (0.4 μB on Ti)", "energy_meV_per_magnetic_atom": 62}]}, "ground_state": {"method": "r²SCAN", "program": "dft", "energy_above_hull_meV_per_atom": 99}, "notes_on_the_results": {"notes": ["By their coarse meshes of k-points, the list's energies can be several meV off.", "The magnetic order is undecided, since the lowest states are too close to rank with confidence. One of them has opposed spins and no net moment, and the values are for another.", "This is the lowest state found from nine collinear starts. The list's distances and energies, per Ti, are from rougher runs with fewer k-points, on the structure relaxed from parallel spins. With the full k-points, and relaxed only where that promised a gain, the best other state lies 0.3 meV per Ti higher. The list leaves out further states, from +33 up."]}}